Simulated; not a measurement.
{"formula": "BaAu4Sn", "space_group": "C2/m", "property": "plasma frequency and Fermi velocity", "method": {"name": "r²SCAN", "program": "The DFT code and BoltzTraP2 26.3.1", "known_error": "In our tests on 28 metals, its plasma frequencies missed the measured ones by 13% in the median and were mostly too high, most of all in the magnets Fe and FeSn, at 1.7 and 2.6 times the measured."}, "notes": ["BoltzTraP2 interpolated the bands from 4278 irreducible k-points. The sums over the Fermi surface are at 300 K, without spin–orbit coupling. The plasma frequency is Drude's, unscreened. All electrons are taken to have one mean free path λ, which isn't calculated. Correlations that make electrons heavier are left out."], "values": {"plasma_frequency_eV": 3.39, "rms_fermi_velocity_1e5_m_per_s": 5.21, "resistivity_times_mean_free_path_1e-16_ohm_m2": 24.1, "lowest_plasma_frequency_eV": 3.1, "highest_plasma_frequency_eV": 3.65, "resistivity_times_mean_free_path_along_best_axis_1e-16_ohm_m2": 21.3, "resistivity_times_mean_free_path_along_worst_axis_1e-16_ohm_m2": 27.5}, "structure": {"cell": {"a": 11.037, "b": 7.824, "c": 7.063, "beta": 108.06}, "sites": [["Ba", "4i", 0.1645, 0, 0.7708], ["Au", "4g", 0, 0.2601, 0], ["Au", "4i", 0.1531, 0, 0.2497], ["Au", "8j", 0.1216, 0.307, 0.4184], ["Sn", "4i", 0.4044, 0, 0.245]], "relaxed_in": "r²SCAN", "starting_structure": "a calculated one from the Alexandria database"}, "ground_state": {"method": "r²SCAN", "program": "dft", "energy_above_hull_meV_per_atom": 59, "magnetic_order": "none"}, "notes_on_the_results": {"notes": ["The plasma frequency is 3.65 eV at 11° from [101], 3.40 along b and 3.10 at 15° from [10−1], with a root mean square of 3.39. On their own k-mesh, these sums have 0.39 states per eV and atom at the Fermi level.", "The resistivity times λ is 21.3 × 10⁻¹⁶ Ω m² at 19° from [101], 24.3 along b and 27.5 at 7° from [10−1], with a harmonic mean of 24.1."]}, "run_times": {"this_property": ["r²SCAN single point with band energies, 14 runs (12 atoms, 160 k-points): from 31 s (bands at 226 k-points) to 97 s (bands at 856 k-points) on 16 vCPUs, summing to 14 min.", "BoltzTraP2, band interpolation and Boltzmann transport, 4 runs (12 atoms): from 5 s (5 bands, 88 irreducible k-points) to 14 s (6 bands, 1,581 irreducible k-points) on 4 vCPUs (AMD EPYC), summing to 34 s.", "BoltzTraP2, band interpolation and Boltzmann transport (12 atoms, 6 bands, 4,278 irreducible k-points): 48 s on 32 vCPUs (AMD EPYC).", "Together these used 4.1 vCPU-hours."]}}